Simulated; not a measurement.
{"formula": "TiCoSi", "space_group": "Pnma", "property": "surface energy and work function", "of": {"face": "(1 0 0)", "terminations": ["half a plane of Ti, with Ti at 0.13 Å beneath it as cut", "half a plane of Ti, with Co at 0.84 Å beneath it as cut"]}, "method": {"name": "r²SCAN on a slab", "program": "dft"}, "notes": ["The cut leaves half of one plane on each side, and a face that ends in a whole plane can have very different values.", "The cut breaks 23.6 Ti–Co (2.66 to 2.92 Å), 17.7 Ti–Si (2.61 to 2.64 Å), 11.8 Ti–Ti (3.13 to 3.22 Å), 7.9 Co–Co (2.74 Å) and 7.9 Co–Si (2.29 Å) bonds per nm², for the two new faces together.", "The slab's two sides differ, so its energy and stress are their means, and any pair of numbers is in the order of the terminations.", "The slab is bare and stoichiometric. A learned potential (PET-OMat) chose its cut and starting positions, from which r²SCAN relaxed it, with its middle held.", "The remaining notes are on the crystal's structure and ground state.", "r²SCAN can give a metal moments that are too large, or that the real one lacks, and can choose the wrong order."], "caution": "Some of these results are doubtful; see the notes after them.", "values": {"mean_surface_energy_J_per_m2": null, "work_function_eV": null}, "structure": {"cell": {"a": 6.064, "b": 3.732, "c": 6.822}, "sites": [["Ti", "4c", 0.0109, 0.25, 0.1922], ["Co", "4c", 0.1498, 0.25, 0.5626], ["Si", "4c", 0.276, 0.25, 0.8856]], "relaxed_in": "r²SCAN", "starting_structure": "a calculated one from the Materials Project", "slab": {"atoms": 48, "thickness_A": 12.1, "surface_cell": {"a": 3.73, "b": 13.64, "gamma": 90.0}}}, "ground_state": {"method": "r²SCAN", "program": "dft", "energy_above_hull_meV_per_atom": 0, "magnetic_order": "ferromagnetic"}, "notes_on_the_results": {"notes": ["The slab, or the cell that it's set against, may not have kept the crystal's state of spins and orbitals. So its figures are unreliable, and none is given as a value.", "The remaining notes are on the crystal's structure and ground state.", "Learned potentials relaxed some other structures of this formula and put them higher, and DFT didn't calculate them, so one may still be lower."], "on_the_method": {"known_error": "None applies, since it gives no value."}}, "run_times": {"this_property": ["The learned potential PET-OMat, first guess at the structure, which DFT may not use (12 atoms): 10 s on 4 vCPUs (AMD EPYC).", "The learned potential PET-OMat, screening and relaxations of candidate slabs, 3 runs (at most 96 atoms): from 42 s (1 face) to 3.2 min (13 faces) on 16 vCPUs, summing to 4.8 min.", "r²SCAN relaxation in a fixed cell (36 atoms, 40 k-points, spin-polarised, cell with vacuum, 6 steps): 8 s on one H100 GPU.", "r²SCAN relaxation in a fixed cell, 4 runs (spin-polarised, cell with vacuum): from 69 s (24 atoms, 60 k-points, 6 steps) to 4.5 min (48 atoms, 30 k-points, 8 steps) on 16 vCPUs (AMD EPYC), summing to 9.1 min.", "r²SCAN single point, 2 runs (spin-polarised): 4 s (12 atoms, 1,350 k-points) and 7 s (36 atoms, 90 k-points, cell with vacuum) on one H100 GPU.", "r²SCAN single point, 6 runs (spin-polarised): from 33 s (12 atoms, 1,350 k-points) to 4.5 min (48 atoms, 60 k-points, cell with vacuum) on 16 vCPUs (AMD EPYC), summing to 11 min.", "r²SCAN single point (12 atoms, 1,320 k-points, spin-polarised): 2.7 min on 4 vCPUs (Intel Xeon Platinum 8488C).", "Together these used 6.7 vCPU-hours and 20 s of an H100.", "These runs were for 5 cuts of its faces together."]}}